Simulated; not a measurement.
{"formula": "K2S2O6", "space_group": "P321", "property": "point defect", "of": {"defect": "S vacancy", "site": ["S", "2c", 0, 0, 0.3263]}, "method": {"name": "r²SCAN supercell at one k-point, searched from several starting structures in PBEsol, corrected for its size, and set against HSE06's band edges", "program": "VASP 6.6.1, with our DFT code for the band edges and the permittivity, and pydefect 0.10.1 for the correction", "known_error": "Seven anion vacancies' levels were 0.6 eV from measured ones on average; formation energies were 0.5 eV off for Schottky and Frenkel pairs, nearly all in halides, and a like calculation of neutral oxygen vacancies was 0.8 eV off."}, "notes": ["Each charge's spin was chosen at a k-point that splits degenerate levels, and in PBEsol unless another came close there, so a higher one may be the true one. Only the nearest neighbours are listed, so longer bonds may be left out.", "The remaining notes are on the crystal's structure and ground state.", "The gap in r²SCAN is typically 20 to 30% too narrow, by our tests."], "caution": "Some of these results are doubtful; see the notes after them.", "structure": {"cell": {"a": 9.763, "c": 6.31}, "sites": [["K", "3e", 0.2903, 0, 0], ["K", "3f", 0.616, 0, 0.5], ["S", "2c", 0, 0, 0.3263], ["S", "2d", "1/3", "2/3", 0.1057], ["S", "2d", "1/3", "2/3", 0.7623], ["O", "6g", 0.0259, 0.8703, 0.2658], ["O", "6g", 0.1672, 0.6011, 0.1615], ["O", "6g", 0.3015, 0.7928, 0.7018]], "relaxed_in": "r²SCAN", "starting_structure": "a calculated one from the Materials Project"}, "values": {"stable_charges": null, "transition_levels": null, "formation_energy_with_fermi_level_at_valence_band_top_eV": null, "formation_energy_with_fermi_level_in_mid_gap_eV": null}, "ground_state": {"method": "r²SCAN", "program": "our DFT code", "energy_above_hull_meV_per_atom": 27, "magnetic_order": "none"}, "notes_on_the_results": {"notes": ["By its imaginary polar vibration the perfect crystal would distort at 0 K, and these numbers are for the undistorted form.", "Charges from +2 to −2 were calculated, in a supercell of 60 atoms whose images lie 9.8 Å apart. There, at one mean-value k-point, away from Γ, VASP relaxed 19 defect structures with PBEsol, and then, with r²SCAN, the best at each charge that the defect held. A relaxation stops, often at its first step in the second functional, once it is predicted to gain under 4 meV more in the first or 8 meV in the second, and that gain is counted. One that runs out of steps may have up to 50 meV left. The size correction (after Kumagai and Oba) uses a static permittivity taken as 4.4 to 7.5 by axis. In our DFT code's perturbation theory with r²SCAN a polar vibration is imaginary, at 27i cm⁻¹, so the crystal has no static permittivity of its own, and that vibration is taken as real and very soft. Of three sites it is on the one that is lowest at a charge of 0, by 0.02 and 0.03 eV in PBEsol. Its other charges were started only there, and on another site its levels may differ.", "The band edges are HSE06's, by our DFT code, 7.0 eV apart. Aligned by the mean electrostatic potential, HSE06's valence-band top lies 0.65 eV below r²SCAN's, and its conduction-band bottom 0.42 eV above r²SCAN's, whose gap is 5.94 eV with the supercell's settings. Unless it is said below, a deep level stays put while those edges move, so its depth changes by that edge's shift.", "The defect's levels aren't settled, since at a charge of +2 a run didn't finish or didn't settle.", "The study goes on without counting those runs of the defect, so none of the numbers below is settled. That leaves no calculated state at a charge of +2, though one there may be stable. It may lie far lower, so any formation energy below may be far too high, and any charge beyond those that were calculated is a guess. As the Fermi level rises through the gap, the defect's charge goes from +1 to 0, then −1. (+1/0) lies 0.70 eV above the valence-band top and 6.31 eV below the conduction-band bottom. (0/−1) lies 3.71 eV above the valence-band top and 3.30 eV below the conduction-band bottom.", "At a charge of 0, with two unpaired electrons and 93% of the atoms' spin on two O, one O atom nearby moves 1.2 Å, and then has 1 O at 1.23 Å, while 3 other O atoms move 0.7 to 1.1 Å, and 4 atoms have between them formed 1 O–O bond of 1.23 Å and 1 O–S bond of 1.49 Å. At a charge of −1, with one unpaired electron and 97% of the atoms' spin on two O, one O atom nearby moves 1.3 Å, and then has 1 O at 1.35 Å, while 2 other O atoms move 0.8 to 1.2 Å, and 4 atoms have between them formed 1 O–O bond of 1.35 Å and 1 O–S bond of 1.47 Å. At a charge of +1, with one unpaired electron and 92% of the atoms' spin on two O, one O atom nearby moves 1.3 Å, and then has 1 O at 1.57 Å and 1 S at 1.66 Å, while 4 other O atoms move 0.7 to 1.0 Å towards the site, and 4 atoms have between them formed 2 O–O bonds of 1.26 to 1.57 Å and 1 O–S bond of 1.66 Å.", "Formation energy, not settled: 4.67 eV with the Fermi level in mid-gap (3.97 eV at the valence-band top and 1.37 eV at the conduction-band bottom), under the conditions of growth that favour the defect most, with a chemical potential, counted from the element at 0 K, of 0.00 eV for S, in equilibrium with elemental S. These energies put the crystal 27 meV per atom above its competing phases of other formulas, which is within the functional's error, so it is taken as level with them, which narrows the chemical potentials' range or fixes them.", "At a charge of −1 the defect can capture a hole from the valence-band top, which frees 3.71 eV. Its luminescence isn't settled, since its levels aren't, so these numbers are only for information. The atoms then move, by 6.8 amu^½ Å in mass-weighted distance, and give 1.49 eV to phonons, so the emission peaks at 2.22 eV. Of that relaxation, 0.49 eV is the correction for the cell's size, mostly for the ions' polarisation beyond it. The motion and its forces are only those within the cell. By the forces that set off that motion, the phonons' mean energy is 83 meV, and so the Huang–Rhys factor is 18. That makes the band 0.82 eV wide at half its height in the cold, and 0.86 eV at 300 K. The two states' parabolas cross 0.83 eV up, which is the classical barrier to capture without light. Any error in HSE06's gap passes into these energies.", "The remaining notes are on the crystal's structure and ground state.", "The crystal's relaxation moved far from the starting structure."]}, "run_times": {"this_property": ["Our DFT code, r²SCAN single point (30 atoms, 36 k-points): 24 s on 4 vCPUs (AMD EPYC).", "Our DFT code, HSE06 single point with band energies (30 atoms, 9 k-points, bands at 3 k-points): 1.7 min on 16 vCPUs (AMD EPYC).", "Our DFT code, r²SCAN single point with band energies (30 atoms, 36 k-points, bands at 4 k-points): 24 s on 4 vCPUs (AMD EPYC).", "Our DFT code, r²SCAN DFPT Γ-point phonons, permittivity and Born charges with their ground state (30 atoms, 36 k-points, further k-points of its own for the field's response): 2.2 min on 16 vCPUs (AMD EPYC).", "pydefect, finite-size charge corrections, 16 runs: 2 to 3 s each on 4 vCPUs, summing to 40 s.", "Its runs, timed or not, include those on the perfect crystal, and any on an element, but not those behind its hull of competing phases."]}}